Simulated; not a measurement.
{"step": "Al(CH3)Cl2* → Al(CH3)Cl* + Cl*", "face": "Al₃Ti(110)", "about": "Part of a network of reactions for the thermal atomic layer deposition of Al3Ti on itself. The slab was cut from the crystal at rev-vdW-DF2's lattice (a = 3.833, c = 8.610 Å), and is 8.1 Å thick, with its lowest 57% of atoms held and Al outermost. In rev-vdW-DF2 it had the lowest surface energy of 23 endings of 9 low-index faces that aren't polar, each in its smallest cell, at chemical potentials midway between those of the film's equilibria with its two neighbouring solids. In rev-vdW-DF2's tests of this slab with Cl, CO and an adatom, a finer k-mesh than the energies' moved an energy of adsorption by up to 0.03 eV (1.9%), a wider cell (where the site was the same) by 0.007 eV (0.5%), and more held layers by 0.07 eV (4.5%), where the percentages are of those energies' mean size.", "method": "Plane-wave PAW DFT in our DFT code. rev-vdW-DF2 made the structures and vibrations, from starts that learned potentials proposed, and r²SCAN+rVV10, optB88-vdW and RPBE are single points on those structures. optB88-vdW is close kin to rev-vdW-DF2, so their agreement shows little, and RPBE has no dispersion, so it binds large fragments too weakly. A star marks what is adsorbed. Each fragment is alone in its cell on a clean face, where a film that grows is crowded and rough. Energies are electronic, with no zero-point energy unless they say so. The slab is Al66Ti18, with its lowest 48 atoms held, in a cell of 1.40 nm² by 25 Å, with a dipole correction. Its k-mesh is 2×2 shifted for structures and 3×3 shifted for energies, which are extrapolated from a Gaussian smearing of 0.2 eV. Each energy had a search for lower electronic states. rev-vdW-DF2's also tested for a magnet, and the other methods have spin only where it found one. Wavenumbers are with the slab held still, so by the reduced mass the stretch of a bond to one of its atoms is too low, by up to about half where that atom is much the lighter. Reactants and products are each at their lowest found, and apart, from runs that aren't among those timed here. Free molecules and solids were relaxed in rev-vdW-DF2 too, in cells and meshes of their own, and each method has one cutoff for them and the slab. Atoms count as bonded within 1.22 times the sum of their covalent radii plus 0.1 Å, and hollows of different stacking aren't told apart.", "search": "The learned potential PET-MAD began 18 scans and 40 guesses with the bonds half made, and refined the lowest, which it also tried at 24 other places. Another learned potential climbed from 32 copies of the lowest tops. DFT tried 2 of the lowest paths, and a lower one may exist. Moves between sites and conformers are taken to be faster than the step. One calculator jumped between all these structures, which is the likely cause of any warning on its trajectory's energy.", "known_errors": ["Against 15 barriers of small molecules on Ru, Rh, Ir and NiAl, derived from measurements (three are those of functionals that match molecular beams, one of them RPBE), the mean absolute error was 0.41 eV (46% of the mean size) in rev-vdW-DF2, 0.50 (55%) in r²SCAN+rVV10, 0.35 (39%) in optB88-vdW and 0.16 (18%) in RPBE. On average rev-vdW-DF2 put the 7 from the gas 0.56 eV (77%) too low, the 5 splittings on the surface 0.29 eV (31%) too low and the 3 recombinations 0.28 eV (22%) too high. In rev-vdW-DF2, 29 differences between them of over 0.2 eV (0.87 on average) were 58% off, and 86% had the right sign. So rev-vdW-DF2 missed our pass mark (0.2 eV and 25%, with differences under 50% off and 85% right in sign). RPBE met it. Trends between faces are barely tested. No measured case had a halogen, a precursor or a large ligand, or was on Mo or a silicide.", "In all 26 whole reactions that were checked against tabulated enthalpies (of metal halides, carbonyls and RuO₄), all four methods put the way from the gaseous precursor to the film too far uphill, by a mean 1.6 to 1.9 eV a molecule (47% to 57% of the mean size). Their spread doesn't show this error, and how it's shared among the steps is unknown.", "A random 162 steps were searched again on PET-MAD alone, about three times as hard and from another seed. In rev-vdW-DF2 its top was over 0.1 eV lower (about 14% of a typical barrier) in 24, and that much higher in 11. Only 10 of the lower ones were converged saddles that lead to the products, and those were at most 0.5 eV lower.", "As a test of the program alone, VASP made r²SCAN+rVV10 single points on the same structures for 1099 steps of smaller fragments without spin. Its barriers differed from our DFT code's by a mean 0.004 eV (0.6% of their mean size), and by at most 0.03."], "outcome": "The top is a saddle that was converged on DFT's forces, with a negative curvature along its mode. DFT relaxations from its two sides gave the structures before and after it. Those could stop at 0.05 eV/Å, so either may be a shelf and no true minimum.", "top_above_the_reactants_eV": {"rev-vdW-DF2": 0.23, "r²SCAN+rVV10": 0.26, "optB88-vdW": 0.23, "RPBE": 0.21, "range": "0.05 eV, 22% of their mean size (0.03 eV without RPBE)"}, "top_above_the_free_molecule_eV": {"rev-vdW-DF2": -1.54, "r²SCAN+rVV10": -1.62, "optB88-vdW": -1.52, "RPBE": -0.72, "range": "0.90 eV, 67% of their mean size (0.10 eV without RPBE)", "signs": "agree"}, "reaction_energy_eV": {"rev-vdW-DF2": 0.22, "r²SCAN+rVV10": 0.23, "optB88-vdW": 0.23, "RPBE": 0.14, "range": "0.09 eV, 44% of their mean size (0.01 eV without RPBE)", "signs": "agree"}, "rates": {"about": "By transition-state theory, at kT/h over the highest in free energy of the top and the two sides, with no tunnelling, diffusion or count of equivalent paths. Where two fragments meet, a constant is per site, and is to be multiplied by both coverages. The adsorbate's atoms vibrate harmonically on a rigid slab, with imaginary modes and those under 50 cm⁻¹ raised to that, which understates the entropy of what is loosely bound.", "°C": [200, 300, 400], "forward": {"rev-vdW-DF2_zero_point_change_to_the_top_eV": -0.01, "rev-vdW-DF2_prefactor_over_the_top_at_300_°C_per_s": "4.9e+12", "log10_rate_constant_per_s": {"rev-vdW-DF2": [10.4, 10.8, 11.1], "r²SCAN+rVV10": [10.1, 10.5, 10.9], "optB88-vdW": [10.3, 10.7, 11.1], "RPBE": [10.5, 10.9, 11.2], "range": [0.4, 0.4, 0.3], "range_without_RPBE": [0.3, 0.3, 0.2]}}, "backward": {"rev-vdW-DF2_zero_point_change_to_the_top_eV": 0.0, "rev-vdW-DF2_prefactor_over_the_top_at_300_°C_per_s": "2.3e+12", "log10_rate_constant_per_s": {"rev-vdW-DF2": [12.3, 12.3, 12.3], "r²SCAN+rVV10": [12.1, 12.1, 12.2], "optB88-vdW": [12.4, 12.4, 12.4], "RPBE": [11.6, 11.8, 11.9], "range": [0.8, 0.6, 0.5], "range_without_RPBE": [0.3, 0.3, 0.2]}}, "from_the_gas": {"about": "Of an ideal gas that is trapped at every collision, and then either leaves or takes this step, on 15 sites a nm².", "collisions_per_site_and_s_at_10_Pa": [7600.0, 6900.0, 6400.0], "log10_chance_per_collision": {"rev-vdW-DF2": [0.0, 0.0, 0.0], "r²SCAN+rVV10": [0.0, 0.0, 0.0], "optB88-vdW": [0.0, 0.0, 0.0], "RPBE": [0.0, 0.0, -0.1], "range": [0.0, 0.0, 0.1], "range_without_RPBE": [0.0, 0.0, 0.0]}}}, "in_rev-vdW-DF2": {"apart": {"Al(CH3)Cl2*": "Al to 4 Al and 1 Ti; Cl to 1 Al (×2)", "Al(CH3)Cl*": "Al to 4 Al and 1 Ti; Cl to 1 Al", "Cl*": "Cl to 2 Al"}, "along_the_path": {"before": {"eV_against_the_top_on_the_structures_mesh": -0.22, "parting_Al1–Cl6_Å": 2.43, "bonded": "Al to 4 Al and 1 Ti; Cl to 1 Al (×2)"}, "top": {"eV_against_the_top_on_the_structures_mesh": 0.0, "parting_Al1–Cl6_Å": 3.28, "bonded": "Al to 4 Al and 1 Ti; Cl to 2 Al; Cl to 1 Al"}, "after": {"eV_against_the_top_on_the_structures_mesh": -0.04, "parting_Al1–Cl6_Å": 3.69, "bonded": "Al to 4 Al and 1 Ti; Cl to 2 Al; Cl to 1 Al"}}, "at_the_top": {"bonds_to_the_slab_Å": {"Al1–Ti(s)": [2.69], "Al1–Al(s)": [2.86, 2.93, 2.99, 3.0], "Cl6–Al(s)": [2.28, 2.84], "Cl7–Al(s)": [2.36]}, "own_bonds_Å": {"Al1–C2": 1.97, "C2–H3": 1.1, "C2–H4": 1.1, "C2–H5": 1.1, "Al1–Cl7": 2.4}, "bader_charge_e": -1.3, "bader_charges_e": {"Al1": 1.11, "C2": -0.72, "H3": 0.01, "H4": -0.01, "H5": 0.01, "Cl6": -0.83, "Cl7": -0.87}, "work_function_eV": {"clean": 4.3, "with_it": 4.62}, "d_band_centre_of_the_bonded_atoms_when_clean_eV": 1.23, "largest_move_of_a_slab_atom_Å": 0.11, "wavenumbers_cm-1": "65i 17 57 65 81 91 134 168 174 212 243 282 605 629 653 1169 1390 1396 2925 2995 3011", "structure_Å": "Al1 0.00 0.00 1.43; C2 -1.02 -0.59 3.01; H3 -0.76 -1.63 3.29; H4 -2.10 -0.56 2.82; H5 -0.80 0.05 3.88; Cl6 2.40 -2.11 2.16; Cl7 1.48 1.61 2.41; Ti(s) 0.13 -0.08 -1.26; Al(s) -1.26 -2.26 -0.06; Al(s) 1.55 2.10 0.10; Al(s) 1.49 -2.22 0.08; Al(s) -1.25 2.09 -0.06; Al(s) 4.24 -2.23 0.00"}}, "notes": ["No barrier was sought between the gas and its adsorbed state."], "run_times": ["a search for a fragment's poses with the learned potential PET-MAD (91 atoms): 341 s on 16 vCPUs (Intel Xeon).", "a search for a step's saddles with the learned potential PET-MAD (91 atoms): 635 s on 16 vCPUs (Intel Xeon).", "rev-vdW-DF2 search for a saddle and its ends in our DFT code, with the learned potential PET-MAD choosing the steps (91 atoms): 328 s on 16 vCPUs (AMD EPYC).", "rev-vdW-DF2 relaxation of a slab in our DFT code (84 atoms): 22 s on 16 vCPUs (AMD EPYC).", "rev-vdW-DF2 single point on a slab in our DFT code, with a search for lower electronic states, 3 runs (84 to 91 atoms): 16 to 259 s each on 16 vCPUs (AMD EPYC).", "r²SCAN+rVV10 single point on a slab in our DFT code, with a search for lower electronic states, 2 runs (84 to 91 atoms): 87 to 177 s each on 16 vCPUs (AMD EPYC, Intel Xeon).", "optB88-vdW single point on a slab in our DFT code, with a search for lower electronic states, 2 runs (84 to 91 atoms): 23 to 174 s each on 16 vCPUs (AMD EPYC, Intel Xeon).", "RPBE single point on a slab in our DFT code, with a search for lower electronic states, 2 runs (84 to 91 atoms): 21 to 28 s each on 16 vCPUs (AMD EPYC).", "searches for saddles and their ends with a learned potential, and not DFT (91 atoms): 24 s on one shared H100.", "rev-vdW-DF2 force constants of an adsorbate by finite differences in our DFT code, 2 runs (91 atoms): 214 to 1,025 s each on 16 vCPUs (AMD EPYC, Intel Xeon)."]}